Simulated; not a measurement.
{"material": "I4₁/amd Mo₂N(100) on Pnma GeSe(100)", "family": "metals on semiconductors and insulators", "design": {"substrate": "GeSe", "film": "Mo2N", "fit": 1}, "method": "One abrupt interface between two stoichiometric slabs in vacuum, at 0 K, with the film strained to the substrate. Indices are on the axes of each space group's standard setting. Each crystal was relaxed beforehand in r²SCAN+rVV10 in VASP. The learned potential PET-MAD ranked its faces and endings, and with D3 chose the arrangement, and but for magnetic metals and some other magnets set the film's thinning and inner displacements and each slab's far face, which DFT holds as they are. r²SCAN+rVV10 in our DFT code (PAW, 480 eV, dipole correction) relaxed up to 6 Å on each side of the interface, and the same atoms of each slab alone, for up to three pairs of endings. The values are those of the pair with the highest work of separation less the cost of its two cuts, which is the potential's less what the bare slabs gain in DFT. Band edges are those of the unstrained bulk crystals in HSE06, plus any spin–orbit shift from r²SCAN in VASP, lined up by the atoms' potentials in each slab's middle, and followed to the interface along any field there.", "check_against_measurements": {"summary": "The barriers were compared with published measurements on 249 pairs, whatever face was measured and with a pair's two barriers related by its measured gap, and were 0.45 eV off for electrons and 0.53 for holes (root mean square), with the largest misses on wide gaps. Their differences between two substrates under one metal beat predicting none, though for electrons only narrowly without the gaps of over 5 eV, but those between two metals on one substrate didn't: they were 0.44 eV off against 0.38, though 70% of those measured at 0.2 eV or more had the right sign. The works were compared with those of 62 pairs, mostly from liquid drops on ceramics or glass and then raised by 28% (the median by which the solid metals' calculated surface energies exceed their liquids' measured surface tensions), and were 0.76 J/m² too high on average, most of all on nitrides, SiC and diamond, and their differences were worse than predicting none (1.04 against 0.54 J/m²). The dipole is unchecked. Where two metals' barriers were calculated to differ by 0.65 eV or more, the measured difference was typically a third of that, so a ranking of metals is the calculation's, and may not hold in real contacts. The 25 electron barriers that were calculated at 0.6 eV or less, with 1.5 eV or more for holes, were 0.5 eV too low on average. About a fifth of the library was added after this comparison: most of its magnets, ordered alloys and semimetals, every crystal of over 24 atoms, and those with Pr, Nd or a noble gas. Eleven electron barriers with those metals, seven of them Cr's, were then 0.77 eV off, or 0.43 without Cr on BN, which was 2.2 eV too low. Three more were stopped unfinished.", "properties": {"electron barrier": {"bar": "missed, with an error in a change of substrate of 0.63 eV, against a bar of 0.40 and 1.31 for predicting no change", "least_change_taken_as_resolved": "0.65 eV"}, "hole barrier": {"bar": "missed, with an error in a change of substrate of 0.80 eV, against a bar of 0.40 and 1.71 for predicting no change", "least_change_taken_as_resolved": "0.8 eV"}}, "failed": {"a barrier's change between two metals on one substrate": "an error of 0.44 eV, against a bar of 0.40 and 0.38 for predicting no change", "work of separation": "an error in a change of 1.04 J/m², against a bar of 0.45 and 0.54 for predicting no change"}}, "known_limit": "Against measurements of liquid metals on crystals with a gap, this method's works of separation did worse than predicting no change. They are those of ideal, clean faces, and can be many times the measured ones, above all on diamond, SiC and nitrides.", "warnings": ["Nothing tests whether the two crystals would react, or whether this interface could be grown. Other faces, endings or oxygen contents can give very different values."], "caution": "Some of these results are doubtful; see the notes after them.", "substrate": {"formula": "GeSe", "space_group": "Pnma", "lattice_lengths_A": [10.904, 3.785, 4.571], "face": "(100)", "cells_in_the_ending": 1, "outer_planes_before_relaxing": "GeSe, GeSe at 2.6 Å", "hse06_gap_eV": 1.33, "r2scan_rvv10_gap_without_spin_orbit_coupling_eV": 1.04, "spin_orbit_coupling_included": true, "bare_ionisation_energy_eV": 4.97, "bare_electron_affinity_eV": 3.64}, "film": {"formula": "Mo2N", "space_group": "I4_1/amd", "lattice_lengths_A": [4.255, 4.255, 7.913], "face": "(100)", "cells_in_the_ending": 1, "outer_planes_before_relaxing": "Mo₄N₂, Mo₄N₂ at 2.1 Å", "note": "The lattice lengths are the unstrained crystal's, and the bare levels the strained film's.", "bare_work_function_eV": 4.02}, "fit": "2 cells of Mo₂N(100) on 4 of GeSe(100), with [011] along [021], in 69.2 Å² and 152 atoms; the film is strained by +4.6% and −1.7% in the plane and −0.5% along its normal", "values": {"electron_barrier_eV": 0.41, "hole_barrier_eV": 0.92, "work_of_separation_J_per_m2": 1.53, "shortest_distance_across_A": 2.52, "interface_dipole_eV": -0.03}, "standard_errors": {}, "definitions": {"electron_barrier_eV": "The substrate's conduction edge less the Fermi level.", "hole_barrier_eV": "The Fermi level less the substrate's valence edge.", "work_of_separation_J_per_m2": "The energy to part the interface into two relaxed slabs, with the film still strained.", "shortest_distance_across_A": "The shortest distance between an atom of the substrate and one of the film.", "interface_dipole_eV": "How far joining raises the film's levels against the substrate's, from where a common vacuum level puts them."}, "search": ["the learned potential PET-MAD, with D3's dispersion, relaxed 32 placings, and has a work of separation of 1.51 J/m² for this one", "GeSe ends, before relaxing and in one cell of its face, in GeSe, GeSe at 2.6 Å", "Mo₂N ends, before relaxing and in one cell of its face, in Mo₄N₂, Mo₄N₂ at 2.1 Å"], "other_endings": [], "bonding": "shortest distance across 2.52 Å (Mo–Ge, the film's atom first); contacts within 1.17 times their covalent radii and 0.7 Å of both atoms' shortest: Mo–Ge 14.4 per nm² at 2.52–2.79 Å, Mo–Se 7.2 per nm² at 2.58–2.96 Å", "structure": {"cell_A": [[7.571, 4.571, 0.0], [-7.571, 4.571, 0.0], [0.0, 0.0, 51.2]], "symbols": "Ge Se Se Ge Ge Se Se Ge Ge Se Se Ge Ge Se Se Ge Ge Se Se Ge Ge Se Se Ge Ge Se Se Ge Ge Se Se Ge Ge Se Se Ge Ge Se Se Ge Ge Se Se Ge Ge Se Se Ge Ge Se Se Ge Ge Se Se Ge Ge Se Se Ge Ge Se Se Ge Ge Se Se Ge Ge Se Se Ge Ge Se Se Ge Ge Se Se Ge Mo Mo Mo Mo N N Mo Mo Mo Mo N N Mo Mo Mo Mo N N Mo Mo Mo Mo N N Mo Mo Mo Mo N N Mo Mo Mo Mo N N Mo Mo Mo Mo N N Mo Mo Mo Mo N N Mo Mo Mo Mo N N Mo Mo Mo Mo N N Mo Mo Mo Mo N N Mo Mo Mo Mo N N", "substrate_atoms": 80, "positions_from_the_learned_potential_A": [[-0.95, 7.39, 6.59], [4.73, 4.54, 6.81], [-0.95, 6.83, 9.07], [-2.84, 5.12, 9.28], [6.62, 4.04, 12.11], [-2.84, 6.91, 12.38], [-0.95, 4.62, 14.61], [-2.84, 6.33, 14.87], [-0.95, 7.39, 17.56], [4.73, 4.52, 17.83], [-0.95, 6.81, 20.06], [-2.84, 5.1, 20.33], [6.62, 4.04, 23.01], [-2.84, 6.91, 23.28], [-0.95, 4.62, 25.51], [-2.84, 6.33, 25.78], [-1.1, 7.77, 27.96], [4.75, 4.64, 28.85], [-0.97, 7.21, 31.7], [-2.97, 5.78, 31.42], [2.83, 2.82, 6.59], [0.94, 4.54, 6.81], [2.84, 2.26, 9.07], [-6.63, 5.12, 9.28], [2.84, 4.04, 12.11], [0.95, 2.34, 12.38], [-4.73, 4.62, 14.61], [0.95, 1.75, 14.87], [2.84, 2.82, 17.56], [0.95, 4.52, 17.83], [2.84, 2.23, 20.06], [-6.62, 5.1, 20.33], [2.84, 4.04, 23.01], [0.95, 2.34, 23.28], [-4.73, 4.62, 25.51], [0.95, 1.75, 25.78], [2.79, 3.15, 28.24], [0.92, 4.77, 28.65], [2.7, 2.53, 30.76], [0.99, 0.71, 31.25], [2.83, 7.39, 6.59], [-6.63, 4.54, 6.81], [2.84, 6.83, 9.07], [0.94, 5.12, 9.28], [-4.73, 4.04, 12.11], [0.95, 6.91, 12.38], [2.84, 4.62, 14.61], [0.95, 6.33, 14.87], [2.84, 7.39, 17.56], [-6.62, 4.52, 17.83], [2.84, 6.81, 20.06], [0.95, 5.1, 20.33], [-4.73, 4.04, 23.01], [0.95, 6.91, 23.28], [2.84, 4.62, 25.51], [0.95, 6.33, 25.78], [-4.62, 2.99, 28.62], [-6.61, 4.59, 28.84], [2.5, 6.45, 31.04], [1.28, 4.81, 32.55], [-0.95, 2.82, 6.59], [-2.84, 4.54, 6.81], [-0.95, 2.26, 9.07], [4.73, 5.12, 9.28], [-0.95, 4.04, 12.11], [-2.84, 2.34, 12.38], [6.62, 4.62, 14.61], [-2.84, 1.75, 14.87], [-0.95, 2.82, 17.56], [-2.84, 4.52, 17.83], [-0.95, 2.23, 20.06], [4.73, 5.1, 20.33], [-0.95, 4.04, 23.01], [-2.84, 2.34, 23.28], [6.62, 4.62, 25.51], [-2.84, 1.75, 25.78], [-0.83, 3.08, 28.73], [-2.77, 4.71, 29.12], [-0.76, 2.43, 31.26], [4.11, 5.27, 32.32], [4.08, 5.29, 44.34], [1.31, 4.75, 44.34], [-4.32, 3.75, 44.23], [-1.64, 4.0, 44.23], [6.1, 4.3, 44.6], [-0.71, 5.73, 44.61], [-3.35, 5.51, 42.25], [-2.61, 2.23, 42.25], [3.16, 3.71, 42.38], [6.01, 4.04, 42.38], [-1.61, 4.12, 42.26], [-0.57, 1.33, 42.26], [4.16, 5.42, 40.17], [1.24, 4.61, 40.18], [-4.41, 3.75, 40.17], [-1.54, 3.99, 40.17], [5.98, 4.18, 40.23], [-0.59, 5.86, 40.23], [-3.43, 5.44, 38.12], [-2.54, 2.3, 38.1], [3.16, 3.74, 38.11], [6.02, 3.98, 38.1], [-1.65, 4.18, 38.06], [-0.56, 1.25, 38.09], [4.21, 5.46, 35.98], [1.18, 4.54, 35.94], [-4.44, 3.72, 35.96], [-1.52, 4.09, 35.93], [5.98, 4.14, 35.92], [-0.56, 5.93, 35.99], [-3.41, 5.4, 33.97], [-2.35, 2.32, 33.92], [3.08, 3.53, 33.96], [5.76, 3.83, 33.78], [-1.63, 4.19, 33.82], [-0.71, 1.04, 33.92], [0.3, 7.57, 44.34], [-2.47, 7.03, 44.34], [-0.53, 1.47, 44.23], [2.15, 1.71, 44.23], [2.32, 6.58, 44.6], [3.07, 3.45, 44.61], [0.44, 3.23, 42.25], [-6.4, 4.52, 42.25], [-0.62, 5.99, 42.38], [2.23, 6.32, 42.38], [2.18, 1.84, 42.26], [-4.35, 3.62, 42.26], [0.38, 7.71, 40.17], [-2.55, 6.9, 40.18], [-0.63, 1.47, 40.17], [2.24, 1.71, 40.17], [2.19, 6.46, 40.23], [3.2, 3.57, 40.23], [0.35, 3.14, 38.08], [-6.33, 4.58, 38.1], [-0.65, 6.02, 38.11], [2.25, 6.26, 38.1], [2.15, 1.9, 38.07], [-4.33, 3.54, 38.06], [0.4, 7.76, 36.03], [-2.59, 6.88, 35.99], [-0.63, 1.43, 35.96], [2.21, 1.73, 35.94], [2.19, 6.38, 36.02], [3.16, 3.62, 35.98], [0.26, 2.92, 33.9], [-6.37, 4.61, 33.97], [-0.56, 5.85, 33.93], [2.41, 6.51, 34.03], [2.13, 1.81, 33.81], [-4.42, 3.69, 33.79]], "relaxed_positions_A": [[-0.95, 7.39, 6.59], [4.73, 4.54, 6.81], [-0.95, 6.83, 9.07], [-2.84, 5.12, 9.28], [6.62, 4.04, 12.11], [-2.84, 6.91, 12.38], [-0.95, 4.62, 14.61], [-2.84, 6.33, 14.87], [-0.95, 7.39, 17.56], [4.73, 4.52, 17.83], [-0.95, 6.81, 20.06], [-2.84, 5.1, 20.33], [6.62, 4.04, 23.01], [-2.84, 6.91, 23.28], [-0.95, 4.62, 25.51], [-2.84, 6.33, 25.78], [-1.09, 7.69, 27.88], [4.75, 4.55, 28.75], [-0.91, 7.06, 31.46], [-2.91, 5.68, 31.28], [2.83, 2.82, 6.59], [0.94, 4.54, 6.81], [2.84, 2.26, 9.07], [-6.63, 5.12, 9.28], [2.84, 4.04, 12.11], [0.95, 2.34, 12.38], [-4.73, 4.62, 14.61], [0.95, 1.75, 14.87], [2.84, 2.82, 17.56], [0.95, 4.52, 17.83], [2.84, 2.23, 20.06], [-6.62, 5.1, 20.33], [2.84, 4.04, 23.01], [0.95, 2.34, 23.28], [-4.73, 4.62, 25.51], [0.95, 1.75, 25.78], [2.76, 3.11, 28.08], [0.88, 4.7, 28.57], [2.71, 2.42, 30.61], [0.97, 0.64, 31.14], [2.83, 7.39, 6.59], [-6.63, 4.54, 6.81], [2.84, 6.83, 9.07], [0.94, 5.12, 9.28], [-4.73, 4.04, 12.11], [0.95, 6.91, 12.38], [2.84, 4.62, 14.61], [0.95, 6.33, 14.87], [2.84, 7.39, 17.56], [-6.62, 4.52, 17.83], [2.84, 6.81, 20.06], [0.95, 5.1, 20.33], [-4.73, 4.04, 23.01], [0.95, 6.91, 23.28], [2.84, 4.62, 25.51], [0.95, 6.33, 25.78], [-4.64, 2.85, 28.46], [-6.6, 4.5, 28.73], [2.67, 6.45, 30.93], [1.36, 4.68, 32.22], [-0.95, 2.82, 6.59], [-2.84, 4.54, 6.81], [-0.95, 2.26, 9.07], [4.73, 5.12, 9.28], [-0.95, 4.04, 12.11], [-2.84, 2.34, 12.38], [6.62, 4.62, 14.61], [-2.84, 1.75, 14.87], [-0.95, 2.82, 17.56], [-2.84, 4.52, 17.83], [-0.95, 2.23, 20.06], [4.73, 5.1, 20.33], [-0.95, 4.04, 23.01], [-2.84, 2.34, 23.28], [6.62, 4.62, 25.51], [-2.84, 1.75, 25.78], [-0.86, 2.97, 28.62], [-2.81, 4.56, 28.93], [-0.8, 2.38, 31.2], [4.25, 5.08, 32.15], [4.13, 5.12, 44.2], [1.35, 4.58, 44.2], [-4.28, 3.59, 44.09], [-1.6, 3.83, 44.09], [6.15, 4.13, 44.46], [-0.67, 5.57, 44.47], [-3.31, 5.34, 42.11], [-2.57, 2.06, 42.11], [3.2, 3.54, 42.24], [6.05, 3.87, 42.24], [-1.57, 3.96, 42.12], [-0.53, 1.16, 42.12], [4.21, 5.25, 40.04], [1.28, 4.44, 40.04], [-4.37, 3.58, 40.03], [-1.5, 3.82, 40.03], [6.02, 4.01, 40.09], [-0.54, 5.69, 40.09], [-3.35, 5.28, 37.95], [-2.45, 2.16, 37.94], [3.21, 3.53, 37.96], [6.05, 3.83, 37.95], [-1.55, 4.05, 37.95], [-0.53, 1.09, 37.96], [4.25, 5.3, 35.85], [1.23, 4.41, 35.8], [-4.46, 3.58, 35.83], [-1.59, 3.89, 35.79], [6.07, 3.99, 35.78], [-0.51, 5.66, 35.82], [-3.32, 5.23, 33.83], [-2.27, 2.22, 33.76], [3.16, 3.39, 33.78], [5.89, 3.71, 33.61], [-1.52, 4.16, 33.73], [-0.66, 0.95, 33.8], [0.34, 7.4, 44.2], [-2.43, 6.86, 44.2], [-0.49, 1.3, 44.09], [2.19, 1.54, 44.09], [2.36, 6.42, 44.46], [3.11, 3.28, 44.47], [0.48, 3.06, 42.11], [-6.36, 4.35, 42.11], [-0.58, 5.83, 42.24], [2.27, 6.15, 42.24], [2.22, 1.67, 42.12], [-4.31, 3.45, 42.12], [0.42, 7.54, 40.04], [-2.51, 6.73, 40.04], [-0.58, 1.3, 40.03], [2.29, 1.54, 40.03], [2.23, 6.29, 40.09], [3.24, 3.4, 40.09], [0.39, 2.97, 37.94], [-6.29, 4.4, 37.95], [-0.57, 5.88, 37.94], [2.35, 6.13, 37.95], [2.22, 1.7, 37.94], [-4.32, 3.43, 37.93], [0.35, 7.55, 35.81], [-2.51, 6.75, 35.86], [-0.57, 1.28, 35.82], [2.24, 1.62, 35.82], [2.31, 6.21, 35.85], [3.27, 3.45, 35.79], [0.34, 2.84, 33.8], [-6.31, 4.44, 33.8], [-0.34, 5.85, 33.66], [2.47, 6.34, 33.85], [2.12, 1.7, 33.71], [-4.41, 3.59, 33.66]], "largest_force_eV_per_A": 0.066}, "notes_on_the_results": {"warnings": ["The calculated cell of GeSe differs in shape from its measured one by over 5%, so the fit and the strains may not be the real crystal's."]}, "run_times": ["structure search with the learned potential PET-MAD and D3 (152 atoms): 267 s on 16 vCPUs (AMD EPYC).", "r²SCAN+rVV10 potentials and edges of a bulk crystal in our DFT code (8 atoms): 7 s on 16 vCPUs (AMD EPYC).", "HSE06 band edges of a bulk crystal in our DFT code (8 atoms): 10 s on 16 vCPUs (AMD EPYC).", "r²SCAN+rVV10 relaxation of a slab in our DFT code, 3 runs (72 to 152 atoms): 85 to 902 s each on 16 vCPUs (AMD EPYC).", "r²SCAN+rVV10 single point of a slab in our DFT code (152 atoms): 183 s on 60 vCPUs (AMD EPYC).", "r²SCAN+rVV10 single point of a slab in our DFT code, 2 runs (72 to 80 atoms): 71 to 139 s each on 16 vCPUs (Intel Xeon)."]}